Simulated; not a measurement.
{"formula": "LiFe2F6", "space_group": "P4_2nm", "property": "piezoelectric response", "method": {"name": "r²SCAN+U (U = 2.5 eV on Fe), from the Berry phases and stresses of strained cells, the Born charges and the vibrations at Γ, at 0 K, with those charges from Berry phases, and with the electronic permittivity in HSE06, in its magnetic order and averaged over that order's domains", "program": "dft", "known_error": "In our tests of r²SCAN on three crystals like wurtzite, d₃₃ was 2 to 20% from the measured one, and a soft crystal's coefficients, or those whose electrons' and atoms' parts largely cancel, can be much further off; none of those tests was on a magnet."}, "notes": ["Perturbation theory here doesn't take r²SCAN with spin, so the electronic permittivity, on which k² and g rest in part, is HSE06's. In our tests HSE06's electronic permittivity was 5% below the measured one in MnO, and 7 to 25% below PBEsol+U's in four oxides.", "The coefficients are the independent ones of one structural domain, in Voigt's notation, with x along a and y in the plane of a and b. e is for a held strain, and d for a free crystal. Both change sign in the inverted crystal.", "The remaining notes are on the crystal's structure and ground state.", "In our tests on five chlorides and bromides, the gap in r²SCAN with a U was up to 1.5 eV too narrow. We have tested no fluoride, whose gap may be several eV too narrow.", "r²SCAN+U can choose the wrong magnetic order, or give one to a crystal that really has none."], "caution": "Some of these results are doubtful; see the notes after them.", "structure": {"cell": {"a": 4.666, "c": 9.287}, "sites": [["Li", "2a", 0, 0, 0], ["Fe", "2a", 0, 0, 0.3301], ["Fe", "2a", 0, 0, 0.6624], ["F", "4c", 0.1986, 0.1986, 0.5072], ["F", "4c", 0.1952, 0.1952, 0.8222], ["F", "4c", 0.2074, 0.2074, 0.1606]], "relaxed_in": "r²SCAN+U (U = 2.5 eV on Fe)", "starting_structure": "a measured one from the Crystallography Open Database"}, "values": {"largest_longitudinal_e_C_per_m2": 0.28, "largest_longitudinal_d_pC_per_N": 2.3, "largest_shear_d_pC_per_N": 3.1, "size_of_hydrostatic_d_pC_per_N": 2.0, "largest_longitudinal_g_mV_m_per_N": 34.9, "largest_thickness_coupling_k2_percent": 0.9, "largest_shear_thickness_coupling_k2_percent": 0.4, "largest_clamped_film_e31f_C_per_m2": 0.2, "largest_harvesting_figure_GPa": 0.57, "e_C_per_m2": {"e15": -0.1, "e31": 0.1, "e33": 0.28}, "d_pC_per_N": {"d15": -3.1, "d31": -0.1, "d33": 2.3}, "elastic_constants_GPa": {"C11": 111, "C12": 74.8, "C13": 53.9, "C33": 131, "C44": 31.8, "C66": 70.7}}, "ground_state": {"method": "r²SCAN+U", "program": "dft", "energy_above_hull_meV_per_atom": 0, "magnetic_order": "antiferromagnetic"}, "notes_on_the_results": {"notes": ["The longitudinal e is largest in size along c, at +0.28 C/m². Of that, +0.05 comes from the electrons with the atoms held, and +0.23 from the atoms' shifts, to which the vibration at 295 cm⁻¹ (57% F, 24% Li and 19% Fe, by kinetic energy) gives +0.28.", "A plate's most nearly longitudinal thickness vibration has a coupling k² of up to 0.9%, with the plate's normal along c. Along it, the static permittivity with the cell held is 7.3, and the stiffness against stretching is 131 GPa. A shear thickness vibration's k² is up to 0.4%, with the normal along any direction normal to c. Its motion is along (x, y, z) = (0.00, 0.00, 1.00) if the normal lies along x, with an e of 0.10 C/m² in size and a stiffness at zero field of 31.8 GPa. The static permittivity along that normal is 7.8.", "In a film that its substrate holds in the plane, the transverse coefficient e₃₁,f, which is the charge on its faces for a stretch in the plane, is up to 0.20 C/m² in size, with the film's normal along any direction 57° from c. With that normal, e₃₁,f is +0.20 C/m² for a stretch along (x, y, z) = (−0.55, 0.00, 0.84) if the normal lies between x and z, against +0.05 for one across that. Of the +0.20, +0.01 comes from the electrons with the atoms held, and +0.19 from the atoms' shifts, to which the vibration at 193 cm⁻¹ (75% F and 24% Fe, by kinetic energy) gives +0.16. The harvesting figure e₃₁,f²/ε is up to 0.57 GPa, with the normal along any direction 57° from c, where the film's relative permittivity is 7.6.", "In size, the largest longitudinal d is 2.3 pC/N, along c. The largest voltage coefficient g of a plate with electrodes on its faces, which is d over the free crystal's permittivity, both along its normal, is 34.9 mV m/N, along c. The largest shear coefficient of any cut is 3.1 pC/N in size, with the field along any direction normal to c, and the shear in a plane that contains the field. The hydrostatic coefficient, which is the polarisation that an equal pressure on all sides gives, is 2.0 pC/N in size. For a field along the polar axis, in whichever sense gives the larger result, the least of the three principal strain coefficients is −0.1 pC/N. That is no further from zero than its error of 0.8 pC/N, so its sign isn't settled.", "For comparison, the crystal was relaxed again and calculated wholly in PBEsol, with a U of 3.5 eV on Fe. Its volume there is 0.6% larger. Its gap on the k-mesh is then 0.90 eV. That gives a largest longitudinal e of 0.27 C/m² and d of 2.3 pC/N. That relaxation, and any run in PBEsol with phonons or Berry phases, count in this record's times, but not in its values."]}, "run_times": {"this_property": ["r²SCAN+U finite-difference Γ-point phonons with their ground state (18 atoms, 144 k-points, spin-polarised): 17 min on 16 vCPUs (AMD EPYC).", "r²SCAN+U single point with Berry-phase polarisation, 50 runs (18 atoms, spin-polarised): from 21 s (256 k-points) to 88 s (500 k-points) on 16 vCPUs, summing to 41 min.", "HSE06 single point (18 atoms, 48 k-points, spin-polarised): 22 min on 16 vCPUs (AMD EPYC).", "HSE06 DFPT permittivity and Born charges with their ground state (18 atoms, 48 k-points, further k-points of its own for the field's response, spin-polarised): 9.7 min on 32 vCPUs (AMD EPYC).", "PBEsol+U single point, 4 runs (18 atoms, spin-polarised): from 10 s (32 k-points, light settings) to 17 s (48 k-points) on 4 vCPUs (AMD EPYC), summing to 55 s.", "PBEsol+U single point (18 atoms, 256 k-points, spin-polarised): 27 s on 16 vCPUs (AMD EPYC).", "PBEsol+U search for the lowest filling of the orbitals, 2 runs (18 atoms, 16 k-points, spin-polarised, light settings): 10 to 47 s each on 4 vCPUs (AMD EPYC).", "PBEsol+U relaxation, 2 runs (18 atoms, spin-polarised): 14 s (192 k-points, 2 steps) and 25 s (100 k-points, 9 steps) on 16 vCPUs (AMD EPYC).", "PBEsol+U single point with band energies, 2 runs (18 atoms, 192 k-points, spin-polarised): 20 s (bands at 45 k-points) and 26 s (bands at 106 k-points) on 16 vCPUs (AMD EPYC).", "PBEsol+U DFPT Γ-point phonons, permittivity and Born charges with their ground state (18 atoms, 144 k-points, 576-point k-mesh for the field's response in a reduced basis, spin-polarised): 40 min on 16 vCPUs (AMD EPYC).", "PBEsol+U single point with Berry-phase polarisation, 7 runs (18 atoms, 500 k-points, spin-polarised): 25 to 55 s each on 16 vCPUs, summing to 5.5 min.", "Together these used 39 vCPU-hours."]}}